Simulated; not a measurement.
{"compound": "Al2Cu(OtBu)8", "formula": "C32H72Al2CuO8", "g_per_mol": 702.4, "ligands_with_charges_guessed_from_their_bond_lengths": {"OtBu": "CC(C)(C)[O-], bound 4 by 1 O, 4 by 1 O to 2 metal atoms"}, "crystal": "The start is a measured structure (at 293 K, Michael Veith et al., 2008, doi:10.1021/ic701729y; COD 4304254). As it's used here, it's in P2_1/c and is made of molecules, with 4 C32H72Al2CuO8 in a primitive cell.", "method": "Plane-wave PAW DFT in VASP 6.6.1, at 520 eV, without spin–orbit coupling. rev-vdW-DF2 relaxed the crystal, with its cell and in its starting symmetry unless a mode at Γ proved clearly unstable, and the free molecule. r²SCAN-D4, r²SCAN+rVV10 and, in all but the dearest crystals, PBE0-D4 are single points on those structures. The compound is taken to stay this crystal and to evaporate whole: melting, other crystal forms, the loss of a ligand and decomposition weren't calculated, so a value doesn't show that it can be sublimed. Each molecule is in a cube that keeps it over 9 Å from its images, with a dipole correction. The crystal's k-mesh is 2×1×1 for its energies, in a primitive cell of 9.9×16.3×24.9 Å, and repeats over at least 10.5 Å for its relaxation. This crystal has no PBE0-D4, as it would probably have taken over 10 hours on the one machine of 32 CPUs that a run has. No larger or smaller molecule was tried in the vapour. Its vibrations weren't calculated, so it has no vapour pressure, and the crystal's stability is untested.", "known_errors": ["In a check against measurements, rev-vdW-DF2 met our marks for enthalpies and temperatures, but missed our mark for changes between like compounds. They're mostly halides, carbonyls, cyclopentadienyls and β-diketonates, with no amide or alkoxide. Some vibrations, single points and gases' shapes were redone after its first scores.", "On 69 measured crystals the enthalpy's mean error was 13% in rev-vdW-DF2, 13% in r²SCAN-D4, 19% in r²SCAN+rVV10 and 11% in PBE0-D4, with biases of +8%, +3%, +17% and +3%. Part of that is the measurements', as two of one compound differ by 13% on average, in the 39 that have several. In rev-vdW-DF2 the change between 92 like pairs was off by 14 kJ/mol (81% of its mean size), with the right sign in 40 of the 53 changes of 10 kJ/mol or more.", "On 29, the kelvins at which a measured pressure is reached were off by 8%, 12%, 8% and 12%, in that order of methods, and the pressures by a mean 1.0, 1.6, 1.0 and 1.7 powers of ten. For the 16 metal-organics, hypothetical packings included, log10 of the calculated pressure over the measured one averaged +1.2, +1.9, +0.1 and +2.4, and 9 M(acac)3's entropies of sublimation were 12 to 20% too high, which r²SCAN+rVV10's high enthalpies offset.", "Hypothetical packings were off by 24% in 25 enthalpies and 15% in 6 temperatures, in rev-vdW-DF2. The worst temperature, ZrBr4's, was off by -44%.", "A second DFT program, our DFT code, repeated 44 early crystals' static energies on the same structures. It differed by a mean 1.5% in r²SCAN+rVV10, but was always lower in rev-vdW-DF2: by 4 to 7% for compounds with carbon, and by up to 18% for halides.", "In small crystals, 680 eV (six tested) or finer grids (five) moved the static energies by 0.6% at most. Another 3 Å on the least vacuum and the mesh's least repeat (eleven) moved them by up to 0.3%, or 2% in SbI3. A larger cell for the vibrations moved six crystals' entropies by up to 1.6%, and their lowest optical modes by up to 7%, but in 39 whose first cell had forces of over 0.04 eV/Å it moved the entropy by up to 6%, and in 17 of those a low mode by 10 to 58%. ", "For a random 30 early molecules of over 35 atoms, a longer search of the gas's shapes, from another seed, gained at most 0.6 kJ/mol (0.3% of the static energy). "], "spin": {"net_unpaired_electrons": "1", "about": "The lowest that was found in r²SCAN, for the molecule in its starting shape. It's held in both phases, with the crystal's molecules parallel. The others may differ in a metal's own spin, and so needn't be a ladder of couplings.", "others_in_kJ_per_mol_above_it": {"3": 474}}, "sublimation": [{"change": "Al2Cu(OtBu)8, crystal → Al2Cu(OtBu)8, gas", "static_energy_kJ_per_mol": {"rev-vdW-DF2": 159.0, "r²SCAN-D4": 133.0, "r²SCAN+rVV10": 161.4, "range": "28.4 kJ/mol, 19% of their mean size"}, "enthalpy_at_298_K_kJ_per_mol_guessed_as_2RT_less": {"rev-vdW-DF2": 154.1, "r²SCAN-D4": 128.1, "r²SCAN+rVV10": 156.4, "range": "28.3 kJ/mol, 19% of their mean size"}}], "parts_of_the_first_static_energy_kJ_per_mol": {"parting_the_rigid_molecules_in_rev-vdW-DF2": 177.2, "their_relaxing_in_the_gas_in_rev-vdW-DF2": -18.2, "the_D4_term_of_r²SCAN-D4": 110.1}, "in_rev-vdW-DF2": {"mean_bonds_Å": {"measured": {"Al–O": 1.715, "Cu–O": 1.937, "Al to Cu (bridged, and perhaps no bond)": 2.816}, "relaxed_crystal": {"Al–O": 1.768, "Cu–O": 1.988, "Al to Cu (bridged, and perhaps no bond)": 2.865}, "gas": {"Al–O": 1.769, "Cu–O": 1.991, "Al to Cu (bridged, and perhaps no bond)": 2.857}}, "crystal": {"density_g_per_cm3": 1.162, "short_contacts_between_molecules_Å": {"H···H": 2.09, "C···H": 2.84, "C···C": 3.47}, "space_group": "P2_1/c", "hall_symbol": "-P 2ybc", "cell_Å_and_degrees": [9.894, 16.319, 26.192, 90.0, 108.23, 90.0], "fractional_sites": "Cu 0.5319 0.3001 0.3862; Al 0.7230 0.2554 0.4882; Al 0.3498 0.3696 0.2872; O 0.7924 0.1680 0.5233; O 0.7947 0.3440 0.5220; O 0.3739 0.3682 0.2257; O 0.1892 0.4124 0.2867; O 0.5302 0.2626 0.4593; O 0.7275 0.2615 0.4196; O 0.3715 0.2721 0.3224; O 0.4996 0.4039 0.3429; C 0.9170 0.0436 0.5542; C 0.6799 0.0721 0.5668; C 0.6937 0.0432 0.4747; C 0.8782 0.3242 0.6190; C 0.9028 0.4585 0.5751; C 0.0490 0.3368 0.5661; C 0.3180 0.3179 0.1356; C 0.5687 0.3137 0.1986; C 0.4536 0.4484 0.1644; C 0.9566 0.4667 0.2709; C 0.0064 0.3713 0.2043; C 0.1084 0.5135 0.2154; C 0.3235 0.2087 0.4792; C 0.3376 0.3574 0.4548; C 0.4935 0.3038 0.5431; C 0.7626 0.2555 0.3327; C 0.9075 0.1692 0.4093; C 0.9449 0.3218 0.4118; C 0.1460 0.2107 0.3189; C 0.2686 0.1765 0.2507; C 0.3746 0.1297 0.3461; C 0.6342 0.4893 0.4171; C 0.6807 0.4922 0.3280; C 0.4530 0.5495 0.3357; C 0.7703 0.0830 0.5292; C 0.9045 0.3650 0.5701; C 0.4283 0.3618 0.1820; C 0.0679 0.4405 0.2447; C 0.4209 0.2831 0.4839; C 0.8363 0.2527 0.3933; C 0.2895 0.1971 0.3098; C 0.5677 0.4836 0.3561; H 0.9711 0.0715 0.5935; H 0.9835 0.0536 0.5280; H 0.9078 0.9771 0.5597; H 0.7290 0.1047 0.6049; H 0.6689 0.0068 0.5756; H 0.5725 0.0974 0.5481; H 0.5914 0.0742 0.4554; H 0.7590 0.0470 0.4477; H 0.6720 0.9779 0.4798; H 0.7761 0.3448 0.6232; H 0.9634 0.3399 0.6564; H 0.8751 0.2571 0.6143; H 0.9168 0.4869 0.5388; H 0.9883 0.4804 0.6105; H 0.8002 0.4791 0.5788; H 0.0724 0.3688 0.5328; H 0.0479 0.2701 0.5592; H 0.1354 0.3505 0.6036; H 0.2158 0.3510 0.1244; H 0.3000 0.2551 0.1475; H 0.3541 0.3144 0.0999; H 0.5532 0.2528 0.2141; H 0.6504 0.3467 0.2303; H 0.6091 0.3052 0.1642; H 0.3530 0.4832 0.1518; H 0.4973 0.4471 0.1306; H 0.5293 0.4811 0.1981; H 0.9323 0.4149 0.2936; H 0.8570 0.4862 0.2405; H 0.9979 0.5175 0.2992; H 0.0863 0.3495 0.1861; H 0.9127 0.3928 0.1719; H 0.9724 0.3192 0.2242; H 0.1471 0.5649 0.2435; H 0.0161 0.5346 0.1820; H 0.1931 0.4954 0.1986; H 0.2696 0.1928 0.4369; H 0.2413 0.2213 0.4985; H 0.3857 0.1551 0.4991; H 0.2887 0.3456 0.4115; H 0.4084 0.4108 0.4598; H 0.2519 0.3732 0.4716; H 0.5581 0.2518 0.5645; H 0.4123 0.3172 0.5627; H 0.5633 0.3575 0.5470; H 0.7077 0.3144 0.3206; H 0.6833 0.2059 0.3203; H 0.8408 0.2477 0.3110; H 0.8303 0.1194 0.3939; H 0.9510 0.1635 0.4534; H 0.9948 0.1618 0.3920; H 0.8917 0.3817 0.4072; H 0.0196 0.3223 0.3883; H 0.0060 0.3142 0.4545; H 0.1617 0.2245 0.3615; H 0.0786 0.1557 0.3077; H 0.0906 0.2631 0.2951; H 0.3725 0.1689 0.2440; H 0.2094 0.2253 0.2240; H 0.2082 0.1189 0.2399; H 0.4770 0.1200 0.3387; H 0.3152 0.0715 0.3385; H 0.3967 0.1459 0.3888; H 0.5514 0.4894 0.4371; H 0.7068 0.4377 0.4333; H 0.6958 0.5464 0.4280; H 0.6324 0.4849 0.2842; H 0.7644 0.4457 0.3422; H 0.7312 0.5530 0.3358; H 0.3654 0.5404 0.3527; H 0.4084 0.5475 0.2915; H 0.4994 0.6108 0.3472"}, "gas": {"Al2Cu(OtBu)8": {"search": "The learned potential OrbMol-v2 relaxed 48 shaken starts, with any groups turned, and no other isomer tried. DFT relaxed the shape that it has in the crystal's start, and the potential's lowest. The first ended lower, by 0.8 kJ/mol.", "ligand_atoms_at_bonding_distance": "Al has 4 O (×2); Cu has 4 O", "dipole_D_in_r²SCAN": 1.07, "structure_Å": "Cu 0.010 0.207 -0.242; Al -1.674 1.579 1.629; Al 1.750 -1.589 -1.606; O -1.815 3.298 1.537; O -2.550 0.897 2.920; O 1.929 -2.260 -3.175; O 3.029 -2.031 -0.535; O 0.079 1.111 1.530; O -1.874 0.758 0.016; O 1.513 0.217 -1.506; O 0.117 -1.737 -0.818; C -4.092 3.943 2.091; C -2.191 4.357 3.681; C -2.311 5.625 1.513; C -3.708 0.608 4.980; C -2.303 -1.240 4.018; C -4.449 -0.583 2.893; C 2.044 -2.146 -5.563; C -0.174 -2.071 -4.376; C 1.190 -4.188 -4.390; C 4.983 -2.572 0.703; C 5.091 -2.286 -1.795; C 3.912 -4.270 -0.812; C 1.639 2.913 1.998; C 2.310 0.472 2.210; C 0.696 1.489 3.834; C -2.361 0.125 -2.269; C -2.646 2.496 -1.520; C -4.191 0.706 -0.644; C 3.555 1.531 -1.240; C 2.602 1.017 -3.502; C 1.372 2.576 -1.975; C -1.875 -2.664 0.199; C -0.019 -4.138 -0.607; C 0.331 -2.678 1.417; C -2.599 4.287 2.203; C -3.239 -0.071 3.685; C 1.244 -2.654 -4.356; C 4.238 -2.783 -0.619; C 1.194 1.500 2.384; C -2.770 1.027 -1.107; C 2.267 1.341 -2.043; C -0.359 -2.803 0.058; H -4.288 2.964 2.555; H -4.396 3.901 1.033; H -4.714 4.700 2.596; H -2.377 3.389 4.171; H -2.760 5.134 4.216; H -1.118 4.597 3.765; H -1.236 5.856 1.578; H -2.586 5.569 0.448; H -2.877 6.446 1.979; H -2.840 0.997 5.535; H -4.250 -0.099 5.628; H -4.376 1.451 4.746; H -1.941 -1.714 3.094; H -2.821 -2.003 4.621; H -1.433 -0.882 4.590; H -4.117 -1.076 1.966; H -5.110 0.256 2.625; H -5.030 -1.310 3.483; H 3.075 -2.529 -5.515; H 2.083 -1.046 -5.567; H 1.590 -2.481 -6.509; H -0.133 -0.970 -4.354; H -0.742 -2.410 -3.496; H -0.718 -2.376 -5.284; H 2.211 -4.598 -4.346; H 0.707 -4.549 -5.312; H 0.627 -4.573 -3.527; H 5.192 -1.500 0.849; H 5.937 -3.122 0.719; H 4.363 -2.918 1.545; H 4.530 -2.390 -2.738; H 6.027 -2.862 -1.877; H 5.355 -1.226 -1.655; H 3.297 -4.635 0.026; H 4.830 -4.877 -0.854; H 3.356 -4.416 -1.751; H 2.035 2.936 0.973; H 2.432 3.265 2.677; H 0.784 3.604 2.052; H 2.562 0.320 1.151; H 2.009 -0.502 2.624; H 3.220 0.802 2.737; H -0.114 2.219 3.984; H 1.525 1.749 4.511; H 0.322 0.491 4.103; H -2.419 -0.936 -1.992; H -1.327 0.341 -2.586; H -3.022 0.302 -3.132; H -1.616 2.723 -1.831; H -2.897 3.162 -0.684; H -3.318 2.706 -2.367; H -4.276 -0.352 -0.358; H -4.911 0.909 -1.454; H -4.467 1.326 0.223; H 3.342 1.825 -0.204; H 4.175 2.317 -1.699; H 4.132 0.595 -1.219; H 1.680 0.838 -4.075; H 3.233 0.119 -3.574; H 3.140 1.863 -3.957; H 0.499 2.451 -2.634; H 1.923 3.471 -2.303; H 1.013 2.753 -0.949; H -2.141 -1.668 0.583; H -2.369 -2.807 -0.775; H -2.261 -3.425 0.895; H 1.067 -4.245 -0.749; H -0.515 -4.215 -1.587; H -0.365 -4.972 0.023; H 0.077 -1.714 1.886; H 1.423 -2.730 1.292; H 0.005 -3.484 2.095"}}}, "run_times": ["r²SCAN single point on a molecule, to choose its spin, in VASP, 2 runs (115 atoms): 222 to 323 s each on 32 vCPUs (AMD EPYC).", "rev-vdW-DF2 relaxation of a crystal and its cell in VASP, 6 runs (460 atoms): 10,959 to 23,991 s each on 32 vCPUs (AMD EPYC, Intel Xeon).", "single points on a crystal, up to r²SCAN+rVV10, in VASP (460 atoms): 6,854 s on 32 vCPUs (Intel Xeon).", "rev-vdW-DF2 single point on a molecule in its crystal's shape, in VASP (115 atoms): 1,272 s on 32 vCPUs (AMD EPYC).", "a search of a molecule's shapes, with the learned potential OrbMol-v2 (115 atoms): 1,271 s on 8 vCPUs (AMD EPYC).", "rev-vdW-DF2 relaxation of a molecule in VASP, 2 runs (115 atoms): 10,200 to 10,748 s each on 32 vCPUs (AMD EPYC).", "single points on a molecule, up to r²SCAN+rVV10, in VASP (115 atoms): 1,973 s on 32 vCPUs (Intel Xeon).", "single points on a molecule, up to PBE0, in VASP (115 atoms): 2,365 s on 32 vCPUs (AMD EPYC)."]}